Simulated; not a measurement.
{"material": "amorphous SiO₂/largely crystalline HfO₂ with an oxide layer of 75% Pb and 25% Ce", "family": "dipole layers between amorphous silica and largely crystalline hafnia", "design": {"dopant": "Pb", "codopant": "Ce", "share": 25}, "added_cations_1e14_per_cm2": {"Ce": 1.81, "Pb": 5.44}, "method": "Learned potentials made this structure. NEP89 quenched the two films, and PET-MAD relaxed them, and then, with every mass set to 25 u, melted the middle of the stack at 5000 K, held it at 3200 K for 4.5 ps, cooled it to 1400 K in 9 ps and then to 100 K, and relaxed it. r²SCAN at 500 eV (PAW, Γ point, dipole correction) then relaxed it for up to 12 steps, towards 0.12 eV/Å. Atoms tagged 0 stayed where the potentials put them, and those tagged 2 moved as one body. The undoped stacks' and crystalline oxides' values were calculated beforehand in the DFT code, with the same PAW files. A threshold shift is the vacuum step of a blank, which is the same stack with a layer of HfO₂, less this stack's.", "check_against_measurements": "This method missed its check: for six elements, differences between mean shifts were 0.32 V off, where 0.25 was allowed and predicting no change gives 0.44. That supports a large change's direction, and not its size. The other quantities are unchecked. No measured shift was compared for Ce. No measured shift was compared for Pb.", "limits": "There is no silicon channel, gate metal or fixed charge, and the layer was put at the interface by hand. The potentials have no explicit long-range electrostatics. PET-MAD's energies favour large dipoles more than r²SCAN's do, so it probably exaggerates differences between layers. The slab's free faces can set its gap. The melt's height is fixed by an assumed volume for each oxide, which the added thickness mostly repeats.", "note": "This is one small glass. Its step scatters from glass to glass by 0.6 to 1.2 V, depending on the layer, so only the mean of many is a prediction. A state's shares are as the DFT code divides it among the atoms, and another division would give other shares.", "zero_of_the_shifts": "The blank only adds HfO₂ to HfO₂, which should shift nothing, yet its vacuum step lies 0.26 ± 0.05 V from that of the stack with no layer, for an unknown cause. So the zero of these shifts is unsure by about that much, and those from the blank were mostly more negative than the measured ones.", "threshold_shift_of_all_cells_V": {"mean": -0.707, "standard_error": 0.065, "cells": 122, "mean_from_the_stack_with_no_layer": -0.448}, "r2SCAN": {"vacuum_step_hafnia_less_silica_eV": -1.214, "slab_gap_eV": 1.477, "highest_filled_state_shares": {"Si": 0.02, "O": 0.72, "Hf": 0.03, "Pb": 0.22, "Ce": 0.02}, "lowest_empty_state_shares": {"Si": 0.0, "O": 0.04, "Hf": 0.0, "Pb": 0.0, "Ce": 0.96}, "threshold_shift_V": -0.619, "largest_force_left_eV_per_angstrom": 0.151, "dopants": {"Ce": {"effective_coordination_number": 4.07, "oxygen_bond_angstrom": 2.194, "share_of_its_oxygens_on_Si": 0.55, "share_of_its_oxygens_on_Hf": 0.45}, "Pb": {"effective_coordination_number": 3.13, "oxygen_bond_angstrom": 2.303, "share_of_its_oxygens_on_Si": 0.62, "share_of_its_oxygens_on_Hf": 0.31}}, "Si_O_Si_bridges": 39, "oxygens_on_one_Si": 18, "O_O_bonds": 0}, "structure_from_the_learned_potentials": {"cell_angstrom": [10.5, 10.5, 30.0], "elements": "Si O O O O Si O Si O O O O O O O O Si O O O O Si Si O Si Si Si Si O O O O O O O O O Si O O O Si Si O O O Si O Si Si Si Si O O Si O O O O O O O Si Si O O Si Si O Si O O Hf O O O Hf O O Hf O Hf Hf Hf O O O Hf Hf Hf O O O O O O O O O O O Hf O Hf Hf O O O Hf Hf O Hf O Hf O O O O O Hf Hf O O O O O Hf O O O O Hf Hf O Hf O O O O O O O Hf Hf O Pb O Pb O O Pb O Ce O Ce Pb O Pb O Pb O O", "tags": "111110011001101000000000011101110111111111001001100110110110101100000001212111111121211212121212122122221121111111212222212221112212211122221222111111111111111111", "positions_angstrom": [[2.685, 0.807, 10.994], [8.629, 1.75, 12.364], [6.183, 5.708, 13.423], [0.378, 7.834, 14.607], [4.107, 0.263, 10.383], [8.188, 0.898, 6.898], [1.486, 5.811, 5.249], [5.098, 5.82, 14.682], [3.207, 9.578, 15.185], [5.612, 6.841, 7.245], [10.018, 4.666, 8.508], [10.188, 2.974, 14.074], [8.415, 4.498, 12.755], [2.063, 1.444, 7.869], [8.858, 9.062, 10.311], [3.98, 1.221, 5.92], [5.26, 0.381, 6.491], [0.76, 6.857, 7.564], [5.217, 0.581, 8.091], [10.128, 4.132, 6.002], [8.543, 2.496, 7.224], [6.962, 6.324, 8.044], [1.515, 7.2, 6.158], [6.756, 0.891, 6.086], [4.861, 9.972, 9.199], [9.7, 6.891, 15.234], [0.978, 3.21, 10.281], [6.519, 0.198, 15.307], [9.312, 0.175, 5.923], [2.834, 0.41, 12.53], [10.483, 3.485, 11.533], [5.657, 6.166, 16.21], [3.102, 7.544, 6.372], [0.021, 7.533, 11.748], [4.156, 4.533, 14.781], [9.023, 9.524, 12.759], [6.253, 9.394, 9.783], [0.304, 10.065, 18.02], [1.568, 10.47, 10.121], [0.213, 2.039, 9.352], [6.428, 5.638, 9.399], [8.025, 0.323, 12.948], [1.259, 4.335, 5.962], [4.125, 8.691, 8.506], [1.476, 4.798, 9.861], [7.865, 5.227, 7.178], [2.407, 1.551, 6.238], [5.97, 8.504, 17.486], [9.105, 8.264, 11.698], [0.943, 5.465, 8.385], [9.067, 4.085, 7.257], [7.731, 9.15, 9.18], [7.954, 0.489, 14.57], [0.387, 9.993, 7.788], [7.77, 5.972, 13.058], [8.385, 6.749, 14.307], [1.448, 0.438, 5.542], [4.495, 8.034, 11.7], [10.474, 5.426, 14.941], [7.754, 7.709, 8.477], [2.34, 2.41, 10.785], [8.077, 10.421, 8.243], [9.376, 3.161, 12.671], [10.467, 3.828, 15.437], [0.643, 8.482, 5.605], [5.111, 9.277, 6.166], [0.287, 9.986, 6.165], [4.492, 8.036, 7.05], [2.027, 2.975, 5.505], [0.948, 0.635, 8.789], [1.867, 4.512, 7.465], [0.15, 10.218, 16.479], [8.507, 9.748, 23.213], [6.859, 0.388, 16.885], [4.626, 9.741, 24.699], [8.044, 1.13, 19.072], [2.028, 0.539, 20.139], [7.482, 7.872, 19.486], [9.311, 3.658, 16.545], [6.056, 8.022, 20.953], [8.73, 6.37, 21.181], [9.75, 8.182, 20.55], [0.672, 0.986, 24.31], [6.224, 6.568, 18.218], [7.392, 0.999, 22.93], [8.533, 2.723, 21.174], [1.779, 9.512, 18.605], [5.924, 0.994, 24.323], [7.893, 4.599, 20.488], [3.264, 6.232, 23.219], [3.131, 9.499, 20.99], [1.817, 9.734, 24.737], [8.461, 9.772, 21.148], [4.626, 6.236, 24.701], [0.905, 2.214, 20.881], [1.819, 6.231, 24.738], [6.028, 10.03, 20.196], [7.072, 6.248, 24.751], [1.821, 2.733, 24.736], [2.426, 4.365, 19.335], [4.676, 4.492, 22.735], [0.674, 7.985, 24.314], [4.672, 0.989, 22.738], [0.673, 4.484, 24.313], [4.333, 8.281, 16.136], [9.204, 7.146, 16.716], [4.629, 2.744, 24.692], [3.804, 1.079, 19.342], [9.528, 1.022, 20.518], [2.725, 7.866, 19.568], [7.736, 5.188, 18.571], [5.168, 1.404, 20.623], [6.166, 5.892, 20.816], [1.129, 4.14, 20.798], [9.919, 0.998, 22.726], [6.052, 3.189, 20.281], [9.924, 7.993, 22.73], [4.676, 7.984, 22.741], [9.876, 9.748, 24.684], [5.923, 4.494, 24.325], [8.51, 6.248, 23.219], [0.437, 9.889, 20.882], [7.394, 7.996, 22.933], [7.072, 2.745, 24.745], [7.069, 9.745, 24.742], [4.782, 7.617, 19.581], [4.427, 4.624, 20.492], [6.574, 10.458, 12.368], [2.146, 0.984, 22.922], [9.878, 6.242, 24.692], [4.049, 2.859, 16.974], [8.508, 2.748, 23.214], [3.262, 9.735, 23.22], [3.178, 6.161, 21.113], [7.333, 9.77, 18.559], [9.94, 4.426, 19.911], [9.921, 4.496, 22.729], [2.15, 7.983, 22.929], [7.394, 4.501, 22.934], [2.146, 4.484, 22.924], [3.57, 2.827, 21.196], [9.88, 2.744, 24.686], [5.925, 7.991, 24.328], [3.262, 2.736, 23.215], [0.342, 1.0, 18.836], [0.95, 10.062, 14.496], [4.903, 5.083, 18.586], [1.416, 6.538, 13.047], [1.439, 3.641, 16.06], [7.914, 7.082, 11.862], [3.483, 2.191, 14.821], [9.49, 9.261, 18.673], [4.686, 9.559, 12.978], [4.173, 7.153, 14.439], [3.241, 4.586, 17.137], [4.908, 5.96, 10.915], [5.446, 1.236, 14.709], [10.229, 5.522, 17.92], [5.914, 9.217, 14.951], [7.347, 2.712, 17.423], [0.849, 7.166, 19.898], [3.164, 7.312, 17.578]]}, "structure_after_r2SCAN": {"cell_angstrom": [10.5, 10.5, 30.0], "elements": "Si O O O O Si O Si O O O O O O O O Si O O O O Si Si O Si Si Si Si O O O O O O O O O Si O O O Si Si O O O Si O Si Si Si Si O O Si O O O O O O O Si Si O O Si Si O Si O O Hf O O O Hf O O Hf O Hf Hf Hf O O O Hf Hf Hf O O O O O O O O O O O Hf O Hf Hf O O O Hf Hf O Hf O Hf O O O O O Hf Hf O O O O O Hf O O O O Hf Hf O Hf O O O O O O O Hf Hf O Pb O Pb O O Pb O Ce O Ce Pb O Pb O Pb O O", "tags": "111110011001101000000000011101110111111111001001100110110110101100000001212111111121211212121212122122221121111111212222212221112212211122221222111111111111111111", "positions_angstrom": [[2.683, 0.753, 11.022], [8.683, 2.007, 12.561], [6.44, 5.916, 13.808], [0.61, 8.221, 14.687], [4.097, 0.279, 10.356], [8.188, 0.898, 6.898], [1.486, 5.811, 5.249], [5.41, 6.213, 15.065], [3.394, 9.878, 15.377], [5.612, 6.841, 7.245], [10.018, 4.666, 8.508], [10.399, 3.294, 14.175], [8.596, 4.747, 12.89], [2.063, 1.444, 7.869], [8.873, 9.065, 10.289], [3.98, 1.221, 5.92], [5.26, 0.381, 6.491], [0.76, 6.857, 7.564], [5.217, 0.581, 8.091], [10.128, 4.132, 6.002], [8.543, 2.496, 7.224], [6.962, 6.324, 8.044], [1.515, 7.2, 6.158], [6.756, 0.891, 6.086], [4.861, 9.972, 9.199], [9.992, 7.232, 15.348], [1.008, 3.212, 10.32], [7.013, 0.66, 15.684], [9.312, 0.175, 5.923], [2.858, 0.29, 12.544], [10.542, 3.556, 11.572], [6.033, 6.632, 16.52], [3.102, 7.544, 6.372], [-0.014, 7.646, 11.859], [4.401, 4.977, 15.231], [9.001, 9.749, 12.69], [6.258, 9.402, 9.806], [0.667, 10.385, 18.377], [1.566, 10.447, 10.115], [0.234, 2.046, 9.381], [6.445, 5.662, 9.414], [8.102, 0.555, 13.09], [1.259, 4.335, 5.962], [4.125, 8.691, 8.506], [1.493, 4.794, 9.851], [7.865, 5.227, 7.178], [2.407, 1.551, 6.238], [6.218, 8.923, 17.841], [9.098, 8.418, 11.749], [0.943, 5.465, 8.385], [9.067, 4.085, 7.257], [7.733, 9.15, 9.177], [8.306, 0.607, 14.704], [0.387, 9.993, 7.788], [7.965, 6.2, 13.271], [8.686, 7.06, 14.4], [1.448, 0.438, 5.542], [4.631, 8.155, 11.923], [10.782, 5.77, 15.038], [7.754, 7.709, 8.477], [2.336, 2.366, 10.852], [8.077, 10.421, 8.243], [9.516, 3.379, 12.806], [10.72, 4.162, 15.528], [0.643, 8.482, 5.605], [5.111, 9.277, 6.166], [0.287, 9.986, 6.165], [4.492, 8.036, 7.05], [2.027, 2.975, 5.505], [0.948, 0.635, 8.789], [1.867, 4.512, 7.465], [0.555, 10.479, 16.831], [8.866, 10.067, 23.541], [7.612, 0.622, 17.192], [4.985, 10.06, 25.027], [8.252, 1.408, 19.561], [2.378, 0.903, 20.516], [7.784, 8.167, 19.78], [9.516, 4.04, 16.609], [6.428, 8.34, 21.306], [9.031, 6.698, 21.507], [10.127, 8.485, 20.901], [1.031, 1.306, 24.638], [6.443, 6.929, 18.557], [7.751, 1.318, 23.257], [8.875, 3.064, 21.516], [2.14, 9.863, 18.98], [6.283, 1.313, 24.651], [8.169, 4.91, 20.778], [3.623, 6.551, 23.546], [3.454, 9.83, 21.347], [2.176, 10.053, 25.065], [8.816, 10.051, 21.485], [4.985, 6.555, 25.028], [1.23, 2.59, 21.222], [2.178, 6.55, 25.065], [6.354, 10.289, 20.623], [7.43, 6.567, 25.079], [2.18, 3.052, 25.064], [2.676, 4.69, 19.678], [5.035, 4.81, 23.063], [1.033, 8.304, 24.642], [5.031, 1.308, 23.066], [1.032, 4.803, 24.641], [4.617, 8.722, 16.477], [9.508, 7.473, 16.83], [4.988, 3.062, 25.02], [4.198, 1.348, 19.681], [9.843, 1.352, 20.86], [3.074, 8.212, 19.936], [8.01, 5.551, 18.839], [5.568, 1.709, 20.943], [6.47, 6.18, 21.081], [1.346, 4.522, 21.139], [10.278, 1.318, 23.054], [6.39, 3.544, 20.58], [10.283, 8.312, 23.058], [5.036, 8.303, 23.069], [10.236, 10.067, 25.012], [6.282, 4.813, 24.653], [8.868, 6.566, 23.546], [0.79, 10.241, 21.22], [7.753, 8.315, 23.261], [7.431, 3.064, 25.073], [7.428, 10.064, 25.07], [5.107, 7.946, 19.95], [4.733, 4.925, 20.781], [6.548, 10.832, 12.708], [2.504, 1.303, 23.25], [10.237, 6.561, 25.02], [4.183, 3.17, 17.297], [8.866, 3.067, 23.542], [3.621, 10.054, 23.548], [3.526, 6.474, 21.442], [7.703, 10.064, 18.928], [10.201, 4.754, 20.186], [10.28, 4.815, 23.057], [2.509, 8.302, 23.256], [7.753, 4.82, 23.262], [2.505, 4.803, 23.251], [3.945, 3.101, 21.511], [10.239, 3.063, 25.014], [6.284, 8.31, 24.655], [3.621, 3.055, 23.543], [0.66, 1.333, 19.18], [1.191, 10.489, 14.791], [5.114, 5.412, 18.846], [1.57, 6.946, 13.094], [1.674, 3.917, 16.173], [7.885, 7.261, 12.016], [4.197, 2.627, 15.167], [9.858, 9.564, 19.024], [4.743, 9.661, 13.235], [4.578, 7.592, 14.745], [3.319, 4.906, 17.5], [5.235, 6.094, 11.155], [6.347, 2.154, 15.602], [10.285, 5.778, 18.091], [5.982, 9.954, 15.337], [7.56, 3.036, 17.603], [1.218, 7.473, 20.281], [3.506, 7.694, 17.893]]}, "run_times": ["melt and quench of 2 cells with the learned potential PET-MAD, 64 runs (162 atoms): 2,190 to 7,304 s each on 4 vCPUs (AMD EPYC, Intel Xeon).", "r²SCAN relaxation, 128 runs (162 atoms): 320 to 14,587 s each on 16 vCPUs (AMD EPYC, Intel Xeon).", "HSE06 single point, 3 runs (162 atoms): 591 to 923 s each on 16 vCPUs (AMD EPYC)."]}